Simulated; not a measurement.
{"material": "amorphous Sr₀.₇Y₀.₃O₁.₁₅ on Ge", "family": "amorphous insulators on silicon, germanium and other cubic channels", "design": {"channel": "Ge", "host": "Sr", "guest": "Y", "share": 0.3, "nitrogen": 0}, "what": "one cell of amorphous Sr₀.₇Y₀.₃O₁.₁₅", "formula": "Sr33Y14O54", "method": "Quenched from the melt with the learned potential PET-MAD, which also gave the vibrations, and relaxed with its cell in r²SCAN (our DFT code). The gap with vibrations is from one snapshot, so its difference from the gap at rest is noisy. A gap is at Γ. It passes over one filled level for every 20 anions, and up to as many empty ones that are spread over fewer than ten atoms. The optical permittivity is from r²SCAN in VASP.", "check_against_measurements": {"summary": "This method failed its check, against internal photoemission from one group on 12 channels and photoemission from seven groups on silicon. Between channels, a change in the insulator's conduction edge over the channel's valence edge was 0.68 eV off (root mean square), where 0.5 was allowed and predicting no change gives 0.70. A change of insulator was 0.69 eV off for electrons, against 0.64, and 0.87 for holes, against 0.92. Without silica, both were about twice as far off as predicting no change. Against internal photoemission, the conduction edges of insulators other than silica lay 0.5 eV too low on silicon, on average, and 0.5 eV too high on germanium. Barriers for holes were 0.7 eV too high on average, and Al₂O₃'s and HfO₂'s on silicon 0.9 to 2.3 eV too high. Nine of the alloy channels weren't compared, SiGe among them. The channel's gap, which the barrier for electrons subtracts, is unchecked, as are the density, the permittivity and the bonds.", "properties": {}}, "caveats": ["By our own rule, a cell is partly crystallised if its cations' strongest Bragg peak is over half a perfect crystal's. Glassy ones have 0.15 to 0.4 of it, and some lie between.", "The hybrid's gaps of these glasses can miss those of real films by about 2 eV either way. Silica's is 9.9 eV against a measured 8.9 (Afanas'ev and Stesmans, 2000)."], "quench_ps": 13.8, "partly_crystallised": false, "gap_ev": {"r2scan": 2.824, "hse06": 3.766, "dielectric_dependent_pbe0": 4.942, "dielectric_dependent_pbe0_with_vibrations": 4.787}, "cations": {"Sr": {"anions_around": 5.0, "median_bond_angstrom": 2.49}, "Y": {"anions_around": 5.357, "median_bond_angstrom": 2.256}}, "largest_force_left_ev_angstrom": 0.032, "structure_from_learned_potential": {"lattice_angstrom": [[12.517, 0.0, 0.0], [0.0, 12.517, 0.0], [0.0, 0.0, 12.517]], "sites_fractional": [["O", 0.9984, 0.1036, 0.741], ["O", 0.6442, 0.7113, 0.6612], ["Y", 0.8255, 0.6296, 0.0181], ["O", 0.2043, 0.4989, 0.989], ["Sr", 0.3471, 0.0056, 0.4318], ["Sr", 0.2823, 0.8712, 0.841], ["O", 0.8814, 0.7195, 0.6748], ["Sr", 0.4779, 0.8023, 0.5991], ["O", 0.3599, 0.8203, 0.4497], ["O", 0.7793, 0.4912, 0.1146], ["Sr", 0.4309, 0.1108, 0.6661], ["O", 0.8104, 0.3099, 0.7627], ["Sr", 0.0677, 0.7528, 0.6386], ["Y", 0.9286, 0.9614, 0.8249], ["O", 0.3006, 0.6192, 0.2724], ["Sr", 0.2224, 0.9366, 0.1257], ["Sr", 0.1787, 0.6282, 0.1229], ["Sr", 0.0485, 0.1792, 0.9208], ["O", 0.8099, 0.7452, 0.187], ["Sr", 0.2974, 0.321, 0.6698], ["Y", 0.8051, 0.7548, 0.5158], ["Y", 0.2203, 0.4722, 0.3374], ["Y", 0.9093, 0.2258, 0.6428], ["Sr", 0.2611, 0.2246, 0.19], ["O", 0.3496, 0.3854, 0.26], ["O", 0.8016, 0.5698, 0.5004], ["O", 0.0795, 0.8735, 0.7991], ["O", 0.0914, 0.8439, 0.2442], ["O", 0.2158, 0.2724, 0.8537], ["O", 0.7491, 0.2015, 0.5647], ["Y", 0.8525, 0.1609, 0.1176], ["O", 0.9835, 0.1299, 0.5006], ["O", 0.4626, 0.5783, 0.5184], ["Sr", 0.117, 0.2658, 0.4689], ["O", 0.3719, 0.9669, 0.9879], ["O", 0.6519, 0.4704, 0.686], ["O", 0.4371, 0.5776, 0.9787], ["O", 0.1716, 0.1004, 0.0407], ["O", 0.8381, 0.0233, 0.2346], ["O", 0.3834, 0.7227, 0.7613], ["Sr", 0.4515, 0.3867, 0.4356], ["Sr", 0.6805, 0.0735, 0.9096], ["Sr", 0.7989, 0.3666, 0.9441], ["Sr", 0.9836, 0.9475, 0.4012], ["O", 0.8849, 0.8029, 0.9144], ["O", 0.558, 0.697, 0.1955], ["O", 0.7632, 0.941, 0.7711], ["Sr", 0.4852, 0.0604, 0.1133], ["O", 0.9493, 0.2905, 0.0325], ["Sr", 0.9716, 0.4028, 0.1875], ["Sr", 0.8492, 0.5003, 0.6953], ["O", 0.2738, 0.0432, 0.7634], ["O", 0.208, 0.7533, 0.978], ["Y", 0.1398, 0.0425, 0.6428], ["Y", 0.6317, 0.5754, 0.5459], ["O", 0.7052, 0.2165, 0.0485], ["O", 0.4801, 0.2889, 0.6036], ["O", 0.9943, 0.6674, 0.0681], ["Sr", 0.1909, 0.7617, 0.396], ["Sr", 0.6862, 0.0184, 0.609], ["O", 0.0552, 0.5636, 0.2801], ["O", 0.889, 0.0538, 0.9672], ["Y", 0.7571, 0.7663, 0.7877], ["Sr", 0.7084, 0.604, 0.279], ["O", 0.8355, 0.2739, 0.2528], ["O", 0.5966, 0.1438, 0.7578], ["Y", 0.2975, 0.1208, 0.9277], ["O", 0.9896, 0.3741, 0.6], ["Sr", 0.8253, 0.9013, 0.0758], ["Sr", 0.4489, 0.5304, 0.1708], ["O", 0.7904, 0.9293, 0.4651], ["Y", 0.9739, 0.7185, 0.2428], ["O", 0.9005, 0.5351, 0.8878], ["O", 0.6509, 0.7274, 0.4263], ["Y", 0.6432, 0.2895, 0.6755], ["Sr", 0.5412, 0.7713, 0.0285], ["O", 0.6369, 0.9415, 0.0639], ["O", 0.1315, 0.6248, 0.7894], ["Sr", 0.352, 0.3833, 0.9488], ["O", 0.144, 0.6271, 0.5157], ["Sr", 0.9892, 0.5363, 0.4656], ["O", 0.6789, 0.6797, 0.919], ["O", 0.3452, 0.4787, 0.7762], ["O", 0.3391, 0.0488, 0.2441], ["O", 0.9476, 0.7469, 0.4174], ["O", 0.1258, 0.9108, 0.5326], ["Sr", 0.2961, 0.579, 0.6117], ["Sr", 0.0823, 0.4477, 0.8579], ["Sr", 0.46, 0.6935, 0.3595], ["Sr", 0.6958, 0.8771, 0.2971], ["O", 0.2476, 0.1463, 0.5551], ["Sr", 0.5365, 0.5854, 0.8018], ["Y", 0.0463, 0.7258, 0.9055], ["O", 0.1205, 0.332, 0.2904], ["O", 0.5831, 0.4657, 0.3158], ["O", 0.3968, 0.2149, 0.0331], ["Y", 0.2933, 0.6168, 0.8798], ["Sr", 0.6741, 0.3481, 0.1941], ["O", 0.2604, 0.4112, 0.4974], ["Sr", 0.8225, 0.1459, 0.3937], ["O", 0.505, 0.9862, 0.5554]]}, "structure_after_r2scan": {"lattice_angstrom": [[12.39, 0.176, 0.042], [0.176, 12.749, -0.007], [0.042, -0.007, 12.372]], "sites_fractional": [["O", 0.9945, 0.0973, 0.7362], ["O", 0.6601, 0.7347, 0.6553], ["Y", 0.829, 0.6356, 0.0074], ["O", 0.2419, 0.5008, 0.0215], ["Sr", 0.3398, 0.9987, 0.4304], ["Sr", 0.3058, 0.8619, 0.8397], ["O", 0.884, 0.8281, 0.6776], ["Sr", 0.479, 0.7953, 0.586], ["O", 0.3613, 0.8168, 0.4292], ["O", 0.781, 0.4931, 0.1149], ["Sr", 0.4118, 0.1341, 0.6502], ["O", 0.7935, 0.2831, 0.7742], ["Sr", 0.0676, 0.7633, 0.6649], ["Y", 0.9239, 0.9594, 0.8161], ["O", 0.3053, 0.5979, 0.281], ["Sr", 0.2417, 0.9341, 0.1273], ["Sr", 0.1896, 0.6444, 0.1396], ["Sr", 0.0521, 0.1734, 0.9182], ["O", 0.8129, 0.7426, 0.169], ["Sr", 0.1993, 0.3277, 0.6636], ["Y", 0.804, 0.7667, 0.5251], ["Y", 0.2227, 0.4518, 0.3161], ["Y", 0.9007, 0.211, 0.6387], ["Sr", 0.2725, 0.2207, 0.1725], ["O", 0.3732, 0.3706, 0.2567], ["O", 0.8338, 0.5906, 0.5475], ["O", 0.0929, 0.8923, 0.8156], ["O", 0.1038, 0.8128, 0.2213], ["O", 0.221, 0.2402, 0.8377], ["O", 0.7368, 0.1948, 0.5658], ["Y", 0.8658, 0.1619, 0.1226], ["O", 0.9625, 0.1283, 0.4893], ["O", 0.4766, 0.5921, 0.5258], ["Sr", 0.1, 0.2451, 0.4421], ["O", 0.3936, 0.9561, 0.9899], ["O", 0.6592, 0.4683, 0.6705], ["O", 0.4519, 0.5283, 0.9265], ["O", 0.1839, 0.0898, 0.034], ["O", 0.8485, 0.0219, 0.2317], ["O", 0.3859, 0.704, 0.7557], ["Sr", 0.451, 0.4028, 0.4393], ["Sr", 0.6996, 0.1281, 0.8893], ["Sr", 0.7932, 0.3696, 0.9548], ["Sr", 0.9745, 0.949, 0.4115], ["O", 0.8903, 0.803, 0.9196], ["O", 0.5295, 0.6589, 0.1677], ["O", 0.7395, 0.9603, 0.8041], ["Sr", 0.4977, 0.0663, 0.118], ["O", 0.9542, 0.2947, 0.0317], ["Sr", 0.9684, 0.4047, 0.1903], ["Sr", 0.85, 0.4703, 0.6998], ["O", 0.2905, 0.0245, 0.7553], ["O", 0.243, 0.7555, 0.9915], ["Y", 0.1466, 0.0327, 0.655], ["Y", 0.6528, 0.566, 0.5195], ["O", 0.7103, 0.2199, 0.0683], ["O", 0.4708, 0.3056, 0.5961], ["O", 0.0053, 0.6394, 0.0571], ["Sr", 0.1845, 0.7588, 0.4055], ["Sr", 0.6691, 0.0171, 0.6192], ["O", 0.057, 0.5579, 0.2887], ["O", 0.8908, 0.0581, 0.9665], ["Y", 0.7519, 0.792, 0.7921], ["Sr", 0.6941, 0.6125, 0.2471], ["O", 0.8446, 0.2719, 0.2613], ["O", 0.5728, 0.1604, 0.7552], ["Y", 0.3114, 0.1052, 0.9186], ["O", 0.9982, 0.3496, 0.6064], ["Sr", 0.8084, 0.9113, 0.0687], ["Sr", 0.4236, 0.5093, 0.1252], ["O", 0.7783, 0.9389, 0.467], ["Y", 0.9706, 0.7091, 0.2422], ["O", 0.8785, 0.5226, 0.8823], ["O", 0.6645, 0.719, 0.413], ["Y", 0.63, 0.2939, 0.6664], ["Sr", 0.532, 0.7884, 0.0339], ["O", 0.6237, 0.9231, 0.1254], ["O", 0.1172, 0.6524, 0.8286], ["Sr", 0.3574, 0.3621, 0.9031], ["O", 0.1427, 0.6424, 0.5441], ["Sr", 0.0115, 0.5352, 0.4817], ["O", 0.677, 0.7003, 0.9211], ["O", 0.2557, 0.4734, 0.7742], ["O", 0.3444, 0.0519, 0.2424], ["O", 0.9426, 0.7588, 0.4081], ["O", 0.1314, 0.9101, 0.5356], ["Sr", 0.3015, 0.5674, 0.6091], ["Sr", 0.0731, 0.4872, 0.9132], ["Sr", 0.4588, 0.6804, 0.3483], ["Sr", 0.7022, 0.879, 0.3002], ["O", 0.2259, 0.1473, 0.5559], ["Sr", 0.5621, 0.5984, 0.7877], ["Y", 0.0673, 0.7647, 0.9406], ["O", 0.1259, 0.3186, 0.267], ["O", 0.6292, 0.4705, 0.3701], ["O", 0.4034, 0.2096, 0.0163], ["Y", 0.2962, 0.607, 0.8798], ["Sr", 0.6824, 0.3538, 0.2161], ["O", 0.2331, 0.4165, 0.4837], ["Sr", 0.7994, 0.1371, 0.3922], ["O", 0.4924, 0.9868, 0.5552]]}, "run_times": ["r²SCAN and HSE06 on the channel's crystal in our DFT code (8 atoms): 44 s on 16 vCPUs (Intel Xeon).", "melt, quench and vibrations of the glass with PET-MAD, 6 runs (101 atoms): 1,297 to 1,345 s each on 4 vCPUs (AMD EPYC).", "r²SCAN relaxation of the glass in our DFT code, 6 runs (101 atoms): 209 to 614 s each on 16 vCPUs (AMD EPYC, Intel Xeon).", "levels of the glass in our DFT code, once with HSE06 and twice with dielectric-dependent PBE0, 6 runs (101 atoms): 263 to 509 s each on 16 vCPUs (AMD EPYC, Intel Xeon).", "melt and quench of the insulator on the channel with PET-MAD, 10 runs (233 atoms): 493 to 1,026 s each on 16 vCPUs (AMD EPYC, Intel Xeon).", "r²SCAN relaxation of the stack in our DFT code, 10 runs (233 atoms): 293 to 1,273 s each on 16 vCPUs (AMD EPYC, Intel Xeon)."]}